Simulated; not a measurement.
{"formula": "Ca4RhAg", "space_group": "P4/mmm", "property": "electric field gradients and quadrupole couplings", "method": {"name": "r²SCAN", "program": "dft", "known_error": "In our tests on 74 crystals, 83 quadrupole couplings of various elements lay typically 10% from the measured ones, and within 25% four times in five, though small ones can be far off."}, "notes": ["The gradients are for atoms at rest. Vzz is the tensor's principal value of largest size. A coupling is the size of eQVzz/h, for the isotope's tabulated quadrupole moment Q (Stone, IAEA, INDC(NDS)-0833, 2021)."], "caution": "Some of these results are doubtful; see the notes after them.", "structure": {"cell": {"a": 4.985, "c": 7.169}, "sites": [["Ca", "4i", 0, 0.5, 0.2325], ["Rh", "1a", 0, 0, 0], ["Ag", "1d", 0.5, 0.5, 0.5]], "relaxed_in": "r²SCAN", "starting_structure": "a calculated one from the Alexandria database"}, "values": {"sites": {"Ca": {"Vzz_1e21_V_per_m2": -0.88, "asymmetry": 0.72, "Vzz_axis": "at right angles to c", "isotope": "43Ca", "quadrupole_coupling_size_MHz": 0.868, "highest_NQR_line_MHz": 0.176}, "Rh": {"Vzz_1e21_V_per_m2": -0.65, "asymmetry": 0.0}, "Ag": {"Vzz_1e21_V_per_m2": -0.66, "asymmetry": 0.0}}}, "ground_state": {"method": "r²SCAN", "program": "dft", "energy_above_hull_meV_per_atom": 88, "magnetic_order": "none"}, "notes_on_the_results": {"notes": ["At Rh and Ag, a coarser mesh of k-points may change the gradient by up to a quarter, or by 0.04 × 10²¹ V/m² where it is small.", "The remaining notes are on the crystal's structure and ground state.", "The crystal lies 88 meV per atom above another structure of this formula, one from Alexandria in space group C2/c."]}, "run_times": {"this_property": ["r²SCAN single point with electric field gradients (6 atoms, 2,268 k-points): 6 s on 16 vCPUs (AMD EPYC).", "r²SCAN single point with electric field gradients (6 atoms, 972 k-points): 18 s on 4 vCPUs (Intel Xeon).", "Together these used 2.8 vCPU-minutes."]}}